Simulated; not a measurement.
{"series": "Core levels of the products of the adsorption of NF3 on TiN(111)", "what_changes": "how the surface is ended", "about": "These values are gathered from the members' own records, and the series may have further members that aren't given here. A pair of members is compared in the methods that have both. The methods disagree on it if two put it in opposite orders, each by more than any stated margin, and it's otherwise too close to tell if one is within that margin. Signs are counted likewise. A percentage is null where the mean size is within the margin. Agreement between methods doesn't show that they're right.", "quantities": [{"quantity": "F 1s binding energy from the Fermi level, in eV", "methods_and_checks": ["Plane-wave PAW DFT in VASP 6.6.1, as the difference of total energies with and without a core hole, corrected on a surface for the hole's periodic images. Each functional takes the same structure, which r²SCAN+rVV10 in our DFT code relaxed, mostly from a learned potential's proposal. Each element's binding energies are tied to one measured line, so the functionals' agreement on their size shows little, and it's their changes between members that test them. The runs have a frozen core, and on our test molecules r²SCAN's 2p shifts of Al, Si, P and S were on average 6 to 7% larger than all-electron PySCF's, by up to 0.6 eV, and some metals' were off by as large a share or more. A small shift whose initial- and final-state parts nearly cancel can be off by a larger one. A member with unlike atoms of an element gives the sort that its note names. Unless the quantity names an element, that atom can be of another element from one member to the next, as the one that binds comes first. Outside metals each face has its own zero, its vacuum level, so a change of binding energy between faces includes that of their potentials, and spectra wouldn't show it as it stands. Members can differ in their site and coverage, and their own records have the known errors."], "members": [{"member": "TiN(111), with a full layer of NH in the places of the next N", "note": "1s of F, bonded to Ti of the surface; its sort is unchecked against measurements", "r²SCAN": 685.06, "RPBE": 684.91, "PBEsol": 684.95}, {"member": "TiN(111), with a full layer of O in the places of the next N, and H on one O in three", "note": "1s of F, bonded to Ti of the surface; its sort is unchecked against measurements", "r²SCAN": 684.56, "RPBE": 684.45, "PBEsol": 684.53}], "agreement": {"margin": 0.1, "all methods": {"on_each_member's_sign": {"agree": 2, "disagree": 0}, "on_each_pair's_order": {"agree": 1, "disagree": 0}}, "RPBE against r²SCAN": {"on_each_member's_sign": {"agree": 2, "disagree": 0}, "on_each_pair's_order": {"agree": 1, "disagree": 0}, "mean_difference": -0.13, "mean_absolute_difference_as_percent_of_the_mean_size": 0.0, "mean_absolute_difference_in_changes_between_members_as_percent_of_their_mean_size": 8.0}, "PBEsol against r²SCAN": {"on_each_member's_sign": {"agree": 2, "disagree": 0}, "on_each_pair's_order": {"agree": 1, "disagree": 0}, "mean_difference": -0.07, "mean_absolute_difference_as_percent_of_the_mean_size": 0.0, "mean_absolute_difference_in_changes_between_members_as_percent_of_their_mean_size": 16.0}}}, {"quantity": "shift from free NF3's F bonded to N, in eV", "methods_and_checks": ["Plane-wave PAW DFT in VASP 6.6.1, as the difference of total energies with and without a core hole, corrected on a surface for the hole's periodic images. Each functional takes the same structure, which r²SCAN+rVV10 in our DFT code relaxed, mostly from a learned potential's proposal. Each element's binding energies are tied to one measured line, so the functionals' agreement on their size shows little, and it's their changes between members that test them. The runs have a frozen core, and on our test molecules r²SCAN's 2p shifts of Al, Si, P and S were on average 6 to 7% larger than all-electron PySCF's, by up to 0.6 eV, and some metals' were off by as large a share or more. A small shift whose initial- and final-state parts nearly cancel can be off by a larger one. A member with unlike atoms of an element gives the sort that its note names. Unless the quantity names an element, that atom can be of another element from one member to the next, as the one that binds comes first. Outside metals each face has its own zero, its vacuum level, so a change of binding energy between faces includes that of their potentials, and spectra wouldn't show it as it stands. Members can differ in their site and coverage, and their own records have the known errors."], "members": [{"member": "TiN(111), with a full layer of NH in the places of the next N", "note": "1s of F, bonded to Ti of the surface; counted from free NF3's F bonded to N; its sort is unchecked against measurements", "r²SCAN": -7.3, "RPBE": -7.29, "PBEsol": -7.28}, {"member": "TiN(111), with a full layer of O in the places of the next N, and H on one O in three", "note": "1s of F, bonded to Ti of the surface; counted from free NF3's F bonded to N; its sort is unchecked against measurements", "r²SCAN": -6.75, "RPBE": -6.8, "PBEsol": -6.69}], "agreement": {"margin": 0.1, "all methods": {"on_each_member's_sign": {"agree": 2, "disagree": 0}, "on_each_pair's_order": {"agree": 1, "disagree": 0}}, "RPBE against r²SCAN": {"on_each_member's_sign": {"agree": 2, "disagree": 0}, "on_each_pair's_order": {"agree": 1, "disagree": 0}, "mean_difference": -0.02, "mean_absolute_difference_as_percent_of_the_mean_size": 0.4, "mean_absolute_difference_in_changes_between_members_as_percent_of_their_mean_size": 10.9}, "PBEsol against r²SCAN": {"on_each_member's_sign": {"agree": 2, "disagree": 0}, "on_each_pair's_order": {"agree": 1, "disagree": 0}, "mean_difference": 0.04, "mean_absolute_difference_as_percent_of_the_mean_size": 0.6, "mean_absolute_difference_in_changes_between_members_as_percent_of_their_mean_size": 7.3}}}, {"quantity": "N 1s binding energy from the Fermi level, in eV", "methods_and_checks": ["Plane-wave PAW DFT in VASP 6.6.1, as the difference of total energies with and without a core hole, corrected on a surface for the hole's periodic images. Each functional takes the same structure, which r²SCAN+rVV10 in our DFT code relaxed, mostly from a learned potential's proposal. Each element's binding energies are tied to one measured line, so the functionals' agreement on their size shows little, and it's their changes between members that test them. The runs have a frozen core, and on our test molecules r²SCAN's 2p shifts of Al, Si, P and S were on average 6 to 7% larger than all-electron PySCF's, by up to 0.6 eV, and some metals' were off by as large a share or more. A small shift whose initial- and final-state parts nearly cancel can be off by a larger one. A member with unlike atoms of an element gives the sort that its note names. Unless the quantity names an element, that atom can be of another element from one member to the next, as the one that binds comes first. Outside metals each face has its own zero, its vacuum level, so a change of binding energy between faces includes that of their potentials, and spectra wouldn't show it as it stands. Members can differ in their site and coverage, and their own records have the known errors."], "members": [{"member": "TiN(111), with a full layer of NH in the places of the next N", "note": "1s of N in F2HN (which has no bond to the surface), bonded to H and 2 F; its own record has a doubt; its sort is unchecked against measurements", "r²SCAN": 402.53, "RPBE": 402.23, "PBEsol": 402.29}, {"member": "TiN(111), with a full layer of O in the places of the next N, and H on one O in three", "note": "1s of N in F2N, bonded to 2 F, and to Ti of the surface; its sort is unchecked against measurements", "r²SCAN": 400.76, "RPBE": 400.56, "PBEsol": 400.73}], "agreement": {"margin": 0.1, "all methods": {"on_each_member's_sign": {"agree": 2, "disagree": 0}, "on_each_pair's_order": {"agree": 1, "disagree": 0}}, "RPBE against r²SCAN": {"on_each_member's_sign": {"agree": 2, "disagree": 0}, "on_each_pair's_order": {"agree": 1, "disagree": 0}, "mean_difference": -0.25, "mean_absolute_difference_as_percent_of_the_mean_size": 0.1, "mean_absolute_difference_in_changes_between_members_as_percent_of_their_mean_size": 5.6}, "PBEsol against r²SCAN": {"on_each_member's_sign": {"agree": 2, "disagree": 0}, "on_each_pair's_order": {"agree": 1, "disagree": 0}, "mean_difference": -0.135, "mean_absolute_difference_as_percent_of_the_mean_size": 0.0, "mean_absolute_difference_in_changes_between_members_as_percent_of_their_mean_size": 11.9}}}, {"quantity": "shift from free NF3's N bonded to 3 F, in eV", "methods_and_checks": ["Plane-wave PAW DFT in VASP 6.6.1, as the difference of total energies with and without a core hole, corrected on a surface for the hole's periodic images. Each functional takes the same structure, which r²SCAN+rVV10 in our DFT code relaxed, mostly from a learned potential's proposal. Each element's binding energies are tied to one measured line, so the functionals' agreement on their size shows little, and it's their changes between members that test them. The runs have a frozen core, and on our test molecules r²SCAN's 2p shifts of Al, Si, P and S were on average 6 to 7% larger than all-electron PySCF's, by up to 0.6 eV, and some metals' were off by as large a share or more. A small shift whose initial- and final-state parts nearly cancel can be off by a larger one. A member with unlike atoms of an element gives the sort that its note names. Unless the quantity names an element, that atom can be of another element from one member to the next, as the one that binds comes first. Outside metals each face has its own zero, its vacuum level, so a change of binding energy between faces includes that of their potentials, and spectra wouldn't show it as it stands. Members can differ in their site and coverage, and their own records have the known errors."], "members": [{"member": "TiN(111), with a full layer of NH in the places of the next N", "note": "1s of N in F2HN (which has no bond to the surface), bonded to H and 2 F; counted from free NF3's N bonded to 3 F; its own record has a doubt; its sort is unchecked against measurements", "r²SCAN": -9.25, "RPBE": -9.27, "PBEsol": -9.3}, {"member": "TiN(111), with a full layer of O in the places of the next N, and H on one O in three", "note": "1s of N in F2N, bonded to 2 F, and to Ti of the surface; counted from free NF3's N bonded to 3 F; its sort is unchecked against measurements", "r²SCAN": -9.97, "RPBE": -9.97, "PBEsol": -9.84}], "agreement": {"margin": 0.1, "all methods": {"on_each_member's_sign": {"agree": 2, "disagree": 0}, "on_each_pair's_order": {"agree": 1, "disagree": 0}}, "RPBE against r²SCAN": {"on_each_member's_sign": {"agree": 2, "disagree": 0}, "on_each_pair's_order": {"agree": 1, "disagree": 0}, "mean_difference": -0.01, "mean_absolute_difference_as_percent_of_the_mean_size": 0.1, "mean_absolute_difference_in_changes_between_members_as_percent_of_their_mean_size": 2.8}, "PBEsol against r²SCAN": {"on_each_member's_sign": {"agree": 2, "disagree": 0}, "on_each_pair's_order": {"agree": 1, "disagree": 0}, "mean_difference": 0.04, "mean_absolute_difference_as_percent_of_the_mean_size": 0.9, "mean_absolute_difference_in_changes_between_members_as_percent_of_their_mean_size": 25.0}}}, {"quantity": "shift from the substrate's own line, of a surface atom that the species has changed, in eV", "methods_and_checks": ["Plane-wave PAW DFT in VASP 6.6.1, as the difference of total energies with and without a core hole, corrected on a surface for the hole's periodic images. Each functional takes the same structure, which r²SCAN+rVV10 in our DFT code relaxed, mostly from a learned potential's proposal. Each element's binding energies are tied to one measured line, so the functionals' agreement on their size shows little, and it's their changes between members that test them. The runs have a frozen core, and on our test molecules r²SCAN's 2p shifts of Al, Si, P and S were on average 6 to 7% larger than all-electron PySCF's, by up to 0.6 eV, and some metals' were off by as large a share or more. A small shift whose initial- and final-state parts nearly cancel can be off by a larger one. A member with unlike atoms of an element gives the sort that its note names. Unless the quantity names an element, that atom can be of another element from one member to the next, as the one that binds comes first. Outside metals each face has its own zero, its vacuum level, so a change of binding energy between faces includes that of their potentials, and spectra wouldn't show it as it stands. Members can differ in their site and coverage, and their own records have the known errors."], "members": [{"member": "TiN(111), with a full layer of NH in the places of the next N", "note": "2p3/2 of surface Ti bonded to 3 N, and to F of the species; its sort is unchecked against measurements", "r²SCAN": 1.01, "RPBE": 0.85, "PBEsol": 0.79}, {"member": "TiN(111), with a full layer of O in the places of the next N, and H on one O in three", "note": "2p3/2 of surface Ti bonded to 3 O, and to 2 F and N of the species; its sort is unchecked against measurements", "r²SCAN": 1.48, "RPBE": 1.3, "PBEsol": 1.25}], "agreement": {"margin": 0.1, "all methods": {"on_each_member's_sign": {"agree": 2, "disagree": 0}, "on_each_pair's_order": {"agree": 1, "disagree": 0}}, "RPBE against r²SCAN": {"on_each_member's_sign": {"agree": 2, "disagree": 0}, "on_each_pair's_order": {"agree": 1, "disagree": 0}, "mean_difference": -0.17, "mean_absolute_difference_as_percent_of_the_mean_size": 13.7, "mean_absolute_difference_in_changes_between_members_as_percent_of_their_mean_size": 4.3}, "PBEsol against r²SCAN": {"on_each_member's_sign": {"agree": 2, "disagree": 0}, "on_each_pair's_order": {"agree": 1, "disagree": 0}, "mean_difference": -0.225, "mean_absolute_difference_as_percent_of_the_mean_size": 18.1, "mean_absolute_difference_in_changes_between_members_as_percent_of_their_mean_size": 2.1}}}]}